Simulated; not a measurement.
{"material": "amorphous SiO₂/largely crystalline HfO₂ with an oxide layer of 50% Al and 50% Ra", "family": "dipole layers between amorphous silica and largely crystalline hafnia", "design": {"dopant": "Ra", "codopant": "Al", "share": 50}, "added_cations_1e14_per_cm2": {"Al": 3.63, "Ra": 3.63}, "method": "Learned potentials made this structure. NEP89 quenched the two films, and PET-MAD relaxed them, and then, with every mass set to 25 u, melted the middle of the stack at 5000 K, held it at 3200 K for 4.5 ps, cooled it to 1400 K in 9 ps and then to 100 K, and relaxed it. r²SCAN at 500 eV (PAW, Γ point, dipole correction) then relaxed it for up to 12 steps, towards 0.12 eV/Å. Atoms tagged 0 stayed where the potentials put them, and those tagged 2 moved as one body. The undoped stacks' and crystalline oxides' values were calculated beforehand in the DFT code, with the same PAW files. A threshold shift is the vacuum step of a blank, which is the same stack with a layer of HfO₂, less this stack's.", "check_against_measurements": "This method missed its check: for six elements, differences between mean shifts were 0.32 V off, where 0.25 was allowed and predicting no change gives 0.44. That supports a large change's direction, and not its size. The other quantities are unchecked. Measured with Al alone, in other stacks: +40 mV for each 10¹⁴/cm² (Suarez-Segovia et al., IEEE Electron Device Letters), and +0.12 V for 0.56 nm of its oxide (Zheng et al., IEEE Transactions on Electron Devices, 2022). No measured shift was compared for Ra.", "limits": "There is no silicon channel, gate metal or fixed charge, and the layer was put at the interface by hand. The potentials have no explicit long-range electrostatics. PET-MAD's energies favour large dipoles more than r²SCAN's do, so it probably exaggerates differences between layers. The slab's free faces can set its gap. The melt's height is fixed by an assumed volume for each oxide, which the added thickness mostly repeats.", "note": "This is one small glass. Its step scatters from glass to glass by 0.6 to 1.2 V, depending on the layer, so only the mean of many is a prediction. A state's shares are as the DFT code divides it among the atoms, and another division would give other shares.", "zero_of_the_shifts": "The blank only adds HfO₂ to HfO₂, which should shift nothing, yet its vacuum step lies 0.26 ± 0.05 V from that of the stack with no layer, for an unknown cause. So the zero of these shifts is unsure by about that much, and those from the blank were mostly more negative than the measured ones.", "threshold_shift_of_all_cells_V": {"mean": -0.494, "standard_error": 0.077, "cells": 127, "mean_from_the_stack_with_no_layer": -0.227}, "r2SCAN": {"vacuum_step_hafnia_less_silica_eV": -0.456, "slab_gap_eV": 4.102, "highest_filled_state_shares": {"O": 0.95, "Si": 0.0, "Hf": 0.05, "Al": 0.0, "Ra": 0.0}, "lowest_empty_state_shares": {"O": 0.63, "Si": 0.03, "Hf": 0.23, "Al": 0.02, "Ra": 0.09}, "threshold_shift_V": -0.571, "largest_force_left_eV_per_angstrom": 0.098, "dopants": {"Al": {"effective_coordination_number": 4.43, "oxygen_bond_angstrom": 1.805, "share_of_its_oxygens_on_Si": 0.42, "share_of_its_oxygens_on_Hf": 0.58}, "Ra": {"effective_coordination_number": 6.42, "oxygen_bond_angstrom": 2.814, "share_of_its_oxygens_on_Si": 0.33, "share_of_its_oxygens_on_Hf": 0.7}}, "Si_O_Si_bridges": 44, "oxygens_on_one_Si": 8, "O_O_bonds": 0}, "structure_from_the_learned_potentials": {"cell_angstrom": [10.5, 10.5, 29.0], "elements": "O Si O Si O O O O O O Si O Si O O O O Si O Si O O O Si O O Si O O O O Si Si Si O O Si O Si O O O O O O O Si Si Si O Si O Si Si O Si O O O O Si O Si Si O O O O O O Si O O Hf O O O O O O O Hf O O Hf O O Hf Hf Hf Hf O O O O O Hf O O O O O Hf O Hf Hf Hf O Hf O Hf Hf O O O Hf O Hf Hf O O O O Hf O O O O O O Hf O O Hf O O Hf O O Hf Hf O O O Al Al Ra O Ra O Ra Al O Ra O O O O O Al O O", "tags": "100011000101101101011011100110011111000111001110001001111000010000000100112112122211122211122211212112212121122112112112212212222112221121122211111111111111111111", "positions_angstrom": [[1.254, 2.985, 10.215], [8.499, 0.38, 6.287], [6.005, 5.307, 7.879], [9.253, 5.872, 6.822], [8.377, 2.296, 11.355], [7.131, 3.846, 9.63], [2.183, 1.842, 8.068], [8.112, 10.235, 7.73], [0.698, 2.908, 6.147], [6.331, 9.032, 9.29], [9.8, 2.844, 6.994], [10.236, 6.006, 10.299], [0.988, 1.817, 9.142], [5.594, 0.103, 7.26], [3.255, 3.318, 11.948], [10.238, 8.566, 9.554], [1.512, 9.627, 7.736], [6.514, 7.909, 10.433], [10.091, 1.973, 8.331], [9.402, 7.192, 9.597], [4.576, 4.115, 9.893], [7.318, 10.379, 5.275], [6.889, 0.946, 9.672], [4.631, 4.143, 11.539], [6.932, 0.323, 12.289], [7.854, 5.862, 5.99], [1.434, 7.113, 5.972], [6.059, 9.656, 14.371], [2.704, 8.529, 9.704], [1.994, 0.681, 5.707], [9.397, 4.352, 7.36], [7.044, 9.391, 13.12], [0.016, 9.787, 10.547], [1.603, 3.203, 11.76], [10.149, 6.68, 12.864], [5.3, 6.891, 10.31], [5.011, 2.874, 6.072], [5.503, 6.865, 5.772], [4.252, 7.87, 5.779], [8.011, 7.328, 10.394], [8.482, 8.945, 13.614], [0.937, 0.475, 10.01], [9.069, 6.907, 8.085], [4.816, 9.271, 5.064], [0.986, 9.124, 11.691], [2.45, 6.698, 11.558], [7.531, 3.662, 11.189], [2.5, 8.381, 8.128], [2.096, 2.129, 6.463], [8.59, 2.023, 6.264], [2.298, 8.271, 11.258], [5.71, 4.23, 5.491], [5.738, 3.947, 8.755], [10.006, 5.49, 11.82], [8.524, 4.767, 11.842], [7.808, 0.836, 11.02], [0.757, 4.503, 12.218], [1.685, 7.072, 7.592], [0.053, 6.23, 5.854], [9.991, 10.393, 5.981], [1.025, 9.971, 6.206], [6.066, 3.442, 11.948], [6.66, 10.376, 8.442], [6.28, 5.552, 6.278], [3.852, 8.416, 7.246], [5.303, 1.534, 5.19], [3.381, 3.003, 6.038], [5.571, 2.79, 7.616], [1.128, 8.597, 5.378], [9.07, 10.33, 10.979], [5.718, 0.02, 5.637], [2.946, 6.941, 5.287], [0.968, 4.819, 20.251], [1.582, 9.572, 16.031], [6.35, 9.108, 22.117], [3.659, 8.678, 12.111], [0.62, 7.75, 19.808], [6.348, 3.861, 22.118], [3.978, 4.195, 17.491], [8.1, 3.535, 23.929], [8.1, 8.786, 23.93], [4.598, 4.975, 22.412], [0.398, 1.149, 15.526], [1.153, 10.389, 20.278], [9.97, 9.479, 19.531], [9.849, 9.109, 22.113], [1.106, 1.093, 23.876], [8.098, 10.224, 22.403], [9.647, 5.033, 16.406], [2.98, 0.26, 19.449], [0.206, 1.972, 17.329], [9.852, 1.134, 21.922], [4.6, 1.093, 23.876], [2.846, 3.862, 22.119], [0.195, 3.99, 15.049], [9.675, 7.047, 15.445], [4.6, 10.223, 22.404], [4.272, 5.174, 20.283], [1.097, 3.533, 23.936], [3.444, 2.249, 19.187], [2.732, 8.768, 18.805], [6.349, 6.385, 21.927], [2.848, 7.639, 23.508], [8.295, 4.992, 20.245], [2.848, 2.386, 23.503], [5.368, 10.216, 16.206], [9.849, 2.388, 23.504], [3.52, 9.909, 15.523], [3.464, 2.401, 16.905], [1.094, 8.786, 23.93], [1.099, 4.973, 22.411], [9.913, 6.1, 19.824], [0.794, 8.998, 14.358], [2.851, 1.139, 21.916], [9.787, 0.798, 18.583], [2.726, 4.233, 19.257], [4.595, 3.533, 23.932], [6.286, 9.271, 19.279], [3.588, 7.374, 20.053], [9.852, 3.858, 22.117], [8.092, 1.096, 23.874], [5.13, 0.003, 18.194], [1.105, 6.345, 23.88], [1.098, 10.225, 22.403], [8.013, 10.066, 20.184], [2.854, 6.389, 21.924], [2.847, 9.113, 22.121], [9.848, 6.385, 21.926], [8.101, 6.345, 23.882], [0.04, 6.126, 17.816], [8.652, 7.855, 17.057], [6.347, 1.135, 21.918], [4.6, 8.782, 23.93], [6.35, 7.637, 23.508], [4.55, 9.734, 20.387], [7.903, 5.985, 16.842], [9.849, 7.641, 23.506], [5.422, 7.494, 19.258], [7.017, 9.062, 17.189], [6.347, 2.388, 23.502], [8.101, 4.975, 22.409], [4.599, 6.342, 23.886], [2.1, 0.718, 17.537], [2.641, 6.268, 18.706], [1.45, 7.509, 18.114], [1.013, 2.487, 14.529], [3.842, 0.614, 13.095], [1.215, 2.053, 12.827], [8.253, 2.337, 19.949], [6.365, 8.364, 12.029], [2.289, 5.905, 14.526], [4.263, 6.978, 11.687], [5.156, 1.639, 16.057], [6.199, 5.079, 18.537], [2.669, 2.708, 15.104], [2.02, 7.688, 16.441], [10.466, 8.933, 17.523], [1.52, 3.382, 17.738], [9.187, 3.371, 17.433], [9.9, 8.009, 13.956], [8.605, 7.745, 19.073], [4.57, 5.461, 12.483]]}, "structure_after_r2SCAN": {"cell_angstrom": [10.5, 10.5, 29.0], "elements": "O Si O Si O O O O O O Si O Si O O O O Si O Si O O O Si O O Si O O O O Si Si Si O O Si O Si O O O O O O O Si Si Si O Si O Si Si O Si O O O O Si O Si Si O O O O O O Si O O Hf O O O O O O O Hf O O Hf O O Hf Hf Hf Hf O O O O O Hf O O O O O Hf O Hf Hf Hf O Hf O Hf Hf O O O Hf O Hf Hf O O O O Hf O O O O O O Hf O O Hf O O Hf O O Hf Hf O O O Al Al Ra O Ra O Ra Al O Ra O O O O O Al O O", "tags": "100011000101101101011011100110011111000111001110001001111000010000000100112112122211122211122211212112212121122112112112212212222112221121122211111111111111111111", "positions_angstrom": [[1.273, 2.874, 10.242], [8.499, 0.38, 6.287], [6.005, 5.307, 7.879], [9.253, 5.872, 6.822], [8.21, 2.185, 11.486], [7.096, 3.785, 9.66], [2.183, 1.842, 8.068], [8.112, 10.235, 7.73], [0.698, 2.908, 6.147], [6.34, 9.008, 9.26], [9.8, 2.844, 6.994], [10.101, 5.852, 10.272], [0.978, 1.754, 9.139], [5.594, 0.103, 7.26], [3.175, 3.344, 12.001], [10.196, 8.463, 9.679], [1.512, 9.627, 7.736], [6.415, 7.818, 10.346], [10.091, 1.973, 8.331], [9.335, 7.112, 9.627], [4.541, 4.089, 9.869], [7.318, 10.379, 5.275], [6.844, 0.902, 9.706], [4.538, 4.16, 11.522], [6.798, 0.096, 12.283], [7.854, 5.862, 5.99], [1.434, 7.113, 5.972], [5.861, 9.361, 14.367], [2.652, 8.527, 9.701], [1.994, 0.681, 5.707], [9.397, 4.352, 7.36], [6.853, 9.161, 13.122], [-0.028, 9.733, 10.614], [1.537, 3.098, 11.803], [10.044, 6.561, 12.816], [5.142, 6.887, 10.18], [5.011, 2.874, 6.072], [5.503, 6.865, 5.772], [4.252, 7.87, 5.779], [7.908, 7.229, 10.358], [8.291, 8.694, 13.584], [0.844, 0.387, 9.938], [9.069, 6.907, 8.085], [4.816, 9.271, 5.064], [0.986, 9.168, 11.756], [2.456, 6.782, 11.634], [7.408, 3.562, 11.241], [2.5, 8.381, 8.128], [2.096, 2.129, 6.463], [8.59, 2.023, 6.264], [2.311, 8.347, 11.295], [5.71, 4.23, 5.491], [5.738, 3.947, 8.755], [9.882, 5.36, 11.802], [8.398, 4.666, 11.884], [7.713, 0.712, 11.09], [0.638, 4.386, 12.176], [1.685, 7.072, 7.592], [0.053, 6.23, 5.854], [9.991, 10.393, 5.981], [1.025, 9.971, 6.206], [5.929, 3.378, 11.955], [6.66, 10.376, 8.442], [6.28, 5.552, 6.278], [3.852, 8.416, 7.246], [5.303, 1.534, 5.19], [3.381, 3.003, 6.038], [5.571, 2.79, 7.616], [1.128, 8.597, 5.378], [9.019, 10.274, 11.028], [5.718, 0.02, 5.637], [2.946, 6.941, 5.287], [0.526, 4.132, 20.328], [1.395, 8.872, 16.226], [5.896, 8.376, 22.18], [3.676, 8.814, 12.066], [0.167, 7.077, 19.892], [5.894, 3.129, 22.181], [3.638, 3.479, 17.697], [7.647, 2.803, 23.992], [7.646, 8.054, 23.993], [4.144, 4.243, 22.474], [-0.058, 0.896, 15.484], [0.693, 9.706, 20.35], [9.518, 8.836, 19.579], [9.395, 8.377, 22.176], [0.653, 0.36, 23.939], [7.645, 9.492, 22.466], [9.312, 4.476, 16.356], [2.512, -0.42, 19.555], [-0.22, 1.351, 17.367], [9.398, 0.402, 21.985], [4.147, 0.36, 23.939], [2.392, 3.13, 22.182], [0.018, 3.734, 14.955], [9.271, 6.624, 15.419], [4.147, 9.49, 22.467], [3.857, 4.505, 20.362], [0.643, 2.8, 24.0], [2.991, 1.539, 19.32], [2.294, 8.099, 18.852], [5.896, 5.653, 21.99], [2.395, 6.906, 23.571], [7.875, 4.277, 20.303], [2.395, 1.654, 23.566], [5.09, 9.601, 16.266], [9.396, 1.656, 23.567], [3.302, 9.13, 15.642], [3.1, 1.74, 17.047], [0.641, 8.054, 23.994], [0.645, 4.241, 22.474], [9.469, 5.414, 19.894], [0.57, 8.554, 14.517], [2.398, 0.407, 21.979], [9.316, 0.138, 18.604], [2.319, 3.535, 19.371], [4.141, 2.801, 23.995], [5.836, 8.62, 19.342], [3.135, 6.657, 20.113], [9.398, 3.126, 22.18], [7.638, 0.364, 23.937], [4.758, -0.59, 18.251], [0.652, 5.613, 23.943], [0.644, 9.493, 22.466], [7.565, 9.37, 20.26], [2.4, 5.656, 21.987], [2.394, 8.381, 22.184], [9.395, 5.652, 21.99], [7.647, 5.612, 23.945], [-0.412, 5.521, 17.857], [8.267, 7.216, 17.104], [5.894, 0.403, 21.981], [4.147, 8.05, 23.993], [5.896, 6.904, 23.571], [4.11, 9.1, 20.443], [7.538, 5.384, 16.767], [9.396, 6.909, 23.569], [4.94, 6.877, 19.298], [6.627, 8.42, 17.256], [5.893, 1.655, 23.564], [7.647, 4.242, 22.472], [4.146, 5.61, 23.949], [1.689, 0.05, 17.578], [2.166, 5.576, 18.81], [0.986, 6.826, 18.198], [0.762, 2.166, 14.582], [3.873, 0.72, 13.364], [1.161, 1.937, 12.843], [7.657, 1.614, 19.982], [6.193, 8.128, 11.995], [1.992, 5.75, 14.27], [4.311, 7.085, 11.722], [4.779, 1.02, 16.093], [5.841, 4.568, 18.569], [2.396, 2.127, 15.232], [1.639, 6.972, 16.54], [10.103, 8.272, 17.622], [1.145, 2.692, 17.835], [8.855, 2.807, 17.331], [9.625, 7.697, 14.056], [8.158, 7.054, 19.127], [4.566, 5.495, 12.424]]}, "run_times": ["melt and quench of 2 cells with the learned potential PET-MAD, 64 runs (162 atoms): 1,942 to 4,843 s each on 4 vCPUs (AMD EPYC, Intel Xeon).", "r²SCAN relaxation, 128 runs (162 atoms): 213 to 3,487 s each on 16 vCPUs (AMD EPYC, Intel Xeon).", "HSE06 single point, 4 runs (162 atoms): 489 to 642 s each on 16 vCPUs (AMD EPYC)."]}